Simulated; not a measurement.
{"formula": "CsRb2NpF8", "space_group": "I-4m2", "property": "refractive index and optical absorption", "method": {"name": "r²SCAN by independent particles, moved to HSE06's gap, without excitons, local fields, phonons or spin–orbit coupling", "program": "dft", "known_error": "We have no test on magnets, and in our tests on 54 other crystals with direct gaps over 1.2 eV, it missed the refractive index measured below the gap by 3% on average."}, "notes": ["Spin–orbit coupling, which is left out, splits a partly filled f shell, and may change the gap and this spectrum markedly.", "The onsets share the error of HSE06's gap. We have no test on such magnets, and in our tests on four magnetic dioxides of actinides HSE06 missed the measured gap by 0.3 eV on average.", "The remaining notes are on the crystal's structure and ground state.", "A partly filled 5f shell has several states in r²SCAN, and a calculation can end in one that is up to 0.1 eV per atom above the lowest, with another gap and another ranking of the magnetic orders.", "The ground state's moments on neptunium are the spins alone, without the orbital moments that spin–orbit coupling brings. The real moments on neptunium, and their order, may be quite different, or they may vanish.", "r²SCAN puts the filled 5f levels of neptunium too high and the empty ones too low, so the real gap may be much wider than r²SCAN's, as it was by 1.5 to 2 eV in our tests of three dioxides.", "r²SCAN can choose the wrong magnetic order, or give one to a crystal that really has none."], "caution": "Some of these results are doubtful; see the notes after them.", "structure": {"cell": {"a": 6.205, "c": 12.547}, "sites": [["Cs", "2a", 0, 0, 0], ["Rb", "2b", 0, 0, 0.5], ["Rb", "2c", 0, 0.5, 0.25], ["Np", "2d", 0, 0.5, 0.75], ["F", "16j", 0.202, 0.2927, 0.6497]], "relaxed_in": "r²SCAN", "starting_structure": "a calculated one from the Alexandria database"}, "values": {"refractive_index_at_long_wavelengths": 1.51, "electronic_permittivity": 2.27, "refractive_index_at_589_nm": 1.52, "birefringence_at_long_wavelengths": 0.003, "birefringence_at_589_nm": 0.004, "abbe_number": 50, "onset_of_direct_absorption_at_1_per_μm_eV": 5.27, "onset_above_band_gap_eV": 1.89, "onset_of_direct_absorption_at_10_per_μm_eV": 5.35, "direct_absorption_at_589_nm_per_μm": 0, "efficiency_of_an_ideal_solar_cell_0.5_μm_thick_by_direct_absorption_percent": 0.1}, "ground_state": {"method": "r²SCAN", "program": "dft", "energy_above_hull_meV_per_atom": 6, "magnetic_order": "ferromagnetic", "kind_of_order_is_decided_in_this_method": false}, "notes_on_the_results": {"notes": ["Every transition is moved up by 2.49 eV, which makes the least direct gap 3.40 eV, as in HSE06. That is also its band gap, to within 0.02 eV.", "The transition across r²SCAN's least direct gap, at Γ, is forbidden or nearly so: its Kane energy 2|p|²/m is under 0.01 eV. No transition at that point up to 3.0 eV higher has a mean Kane energy of 1 eV.", "Direct absorption that is under 1 per μm, but can still matter in a thick piece, begins at the least direct gap of 3.40 eV.", "Some polarisation reaches 1 per μm at 5.26 eV, and at 5.48 eV all of them do, a spread of 0.22 eV. By axis, it is first reached at 5.26 eV across c and 5.48 eV along c.", "Up to 10 eV, the mean ε₂, smoothed by 0.1 eV, has 6 peaks, of which the lowest in energy and the most prominent are 0.91 at 5.7 eV, 1.3 at 7.7 eV, 1.4 at 8.6 eV and 2.2 at 9.8 eV.", "The shift exceeds the gap that it corrects, so the strength of the absorption near the edge is uncertain. Where that absorption is strong, the index is uncertain too, even at long wavelengths. In a magnet one shift for all transitions is crude, and those within an ion's own shell, which colour many such crystals, are missing. With Np, spin–orbit coupling could lower the edge by anything from almost nothing to about 1.2 eV, and no value from this spectrum is corrected for that. If p, d or f levels of Np form a band edge, spin–orbit coupling mixes them, which can brighten a weak or forbidden transition, though not one that parity forbids, and can shrink the spread between polarisations. r²SCAN misplaces the f levels of Np, so the transitions from or to them are unreliable.", "The remaining notes are on the crystal's structure and ground state.", "The magnetic order is undecided, since the lowest states are too close to rank with confidence."]}, "run_times": {"this_property": ["HSE06 single point with band energies, 2 runs (12 atoms, 32 k-points, bands at 2 k-points, spin-polarised): 1.7 min each on 16 vCPUs (Intel Xeon).", "PBEsol+U single point, 2 runs (12 atoms, 16 k-points, spin-polarised): 14 to 15 s each on 4 vCPUs (Intel Xeon).", "PBEsol+U search for the lowest filling of the orbitals (12 atoms, 16 k-points, spin-polarised, light settings): 39 s on 4 vCPUs (Intel Xeon).", "r²SCAN single point with independent-particle optics, 2 runs (12 atoms, 144 k-points, spin-polarised): 2.1 min (1 k-point for the optics, 30 empty bands) and 32 min (59 empty bands, k·p interpolation between the k-points) on 4 vCPUs (Intel Xeon).", "Together these used 3.2 vCPU-hours."]}}